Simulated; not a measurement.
{"formula": "C6H5Cu2N5", "space_group": "P2_1/c", "property": "point defect", "of": {"defect": "Cu vacancy", "site": ["Cu", "4e", 0.0194, 0.0655, 0.0911]}, "method": {"name": "DD-RSH-CAM supercell at one k-point, with the atoms held where r²SCAN+rVV10 left them after a search in PBEsol, and corrected for its size", "program": "VASP 6.6.1, with our DFT code for the band gap and the permittivities, and pydefect 0.10.1 for the correction"}, "notes": ["Charges from +3 to −1 were calculated, in a supercell of 144 atoms whose images lie 10.1 Å apart. There, at one mean-value k-point, away from Γ, VASP relaxed 16 defect structures with PBEsol, and then, with r²SCAN+rVV10, the best at each charge that the defect held. A relaxation stops, often at its first step in the second functional, once it is predicted to gain under 4 meV more in the first or 8 meV in the second, and that gain is counted. One that runs out of steps may have up to 50 meV left. The size correction (after Kumagai and Oba) uses a static permittivity of 3.9 to 5.3 by axis. Of two sites it is on the one that is lowest at a charge of +1, by 0.18 eV in PBEsol. Its other charges were started only there, and on another site its levels may differ.", "Only the nearest neighbours are listed, so longer bonds may be left out.", "The remaining notes are on the crystal's structure and ground state.", "The gap in r²SCAN+rVV10 is typically 20 to 30% too narrow, by our tests."], "caution": "Some of these results are doubtful; see the notes after them.", "structure": {"cell": {"a": 7.113, "b": 14.735, "c": 7.484, "beta": 92.36}, "sites": [["Cu", "4e", 0.0194, 0.0655, 0.0911], ["Cu", "4e", 0.4738, 0.0586, 0.6077], ["C", "4e", 0.0729, 0.7432, 0.9536], ["C", "4e", 0.1616, 0.0416, 0.8727], ["C", "4e", 0.1812, 0.6637, 0.935], ["C", "4e", 0.3242, 0.6731, 0.3616], ["C", "4e", 0.3388, 0.0466, 0.372], ["C", "4e", 0.4298, 0.7493, 0.8457], ["N", "4e", 0.1051, 0.239, 0.4923], ["N", "4e", 0.1456, 0.6749, 0.4137], ["N", "4e", 0.2089, 0.068, 0.2793], ["N", "4e", 0.2876, 0.0591, 0.7822], ["N", "4e", 0.3568, 0.6671, 0.8827], ["H", "4e", 0.1224, 0.5977, 0.9645], ["H", "4e", 0.1507, 0.1802, 0.4384], ["H", "4e", 0.1654, 0.2025, 0.9527], ["H", "4e", 0.382, 0.607, 0.3317], ["H", "4e", 0.4262, 0.2484, 0.1958]], "relaxed_in": "r²SCAN+rVV10", "starting_structure": "a measured one from the Crystallography Open Database"}, "values": {"host_band_gap_eV": 4.88, "stable_charges": [1, 0, -1], "transition_levels": [{"charges": "+1/0", "above_valence_band_eV": 0.11, "below_conduction_band_eV": 4.77}, {"charges": "0/-1", "above_valence_band_eV": 3.26, "below_conduction_band_eV": 1.62}]}, "ground_state": {"method": "r²SCAN+rVV10", "program": "our DFT code", "energy_above_hull_meV_per_atom": 219, "magnetic_order": "none"}, "notes_on_the_results": {"notes": ["VASP then ran DD-RSH-CAM on three of the defect's structures and on the perfect cell, with the atoms held. Those are the states that were stable in r²SCAN or might become so, and the hybrid hasn't tested any other charge. The valence-band top is the perfect cell's highest level, moved by r²SCAN's step from its k-point to the true top, and the gap of 4.9 eV is DD-RSH-CAM's by our DFT code. DD-RSH-CAM's share of exact exchange falls from 100% at short range to 25% at long range, which is the inverse of the crystal's electronic permittivity, and is half way between at 0.4 Å. In our tests DD-RSH-CAM gives Cu₂O its measured gap, but makes those of CuCl, CuBr and CuI 0.5 to 0.8 eV too wide.", "As the Fermi level rises through the gap, the defect's charge goes from +1 to 0, then −1. (+1/0) lies 0.11 eV above the valence-band top and 4.77 eV below the conduction-band bottom. (0/−1) lies 3.26 eV above the valence-band top and 1.62 eV below the conduction-band bottom.", "Counting from the valence-band top, the study from r²SCAN+rVV10's energies, in HSE06's gap of 3.0 eV, has (+1/−1) at 0.63 eV. That puts (+1/−1) 2.38 eV below HSE06's conduction-band bottom.", "At a charge of +1, one C atom nearby moves 1.2 Å, and then has 2 N at 1.22 to 1.32 Å. At a charge of 0, with one unpaired electron and 92% of the atoms' spin on one Cu, its 2 nearest N (at first 1.91 to 1.99 Å away) move by up to 0.3 Å outwards, and its 2 nearest C (at first 1.99 to 2.06 Å away) move about 0.3 Å outwards. At a charge of −1, its 2 nearest N (at first 1.91 to 1.99 Å away) move by 0.1 to 0.3 Å outwards, and its 2 nearest C (at first 1.99 to 2.06 Å away) move about 0.25 Å outwards.", "At a charge of +1, DD-RSH-CAM leaves a force of 2.2 eV/Å, net of any in the perfect cell, on an atom, so that state might gain up to some tenths of an eV by relaxing.", "The level (+1/0) lies so near the valence-band top that the charge +1 may not be stable.", "The remaining notes are on the crystal's structure and ground state.", "Its volume ends 7% smaller and its cell's c ends 7% shorter than in the measured structure from which it began."], "on_the_method": {"known_error": "This sort of defect wasn't checked systematically, but donors' levels deeper than 0.1 eV were 0.4 eV from measured ones on average, and anion vacancies' 0.2 eV."}}, "run_times": {"this_property": ["Our DFT code, r²SCAN DFPT permittivity and Born charges with their ground state (72 atoms, 24 k-points, further k-points of its own for the field's response): 2.4 min on 16 vCPUs (Intel Xeon).", "Our DFT code, RPA@r²SCAN dielectric matrix at one q-point with its ground state (72 atoms, 2 k-points, 3,269 empty bands, 100 eV screening cutoff): 14 min on 16 vCPUs (Intel Xeon).", "Our DFT code, DD-RSH-CAM single point (72 atoms, 12 k-points): 3.1 min on 32 vCPUs (AMD EPYC).", "Our DFT code, DD-RSH-CAM's screened stand-in single point with band energies (72 atoms, 12 k-points, bands at 3 k-points): 4.6 min on 32 vCPUs (AMD EPYC).", "Our DFT code, r²SCAN single point, 2 runs (72 atoms): 12 s (12 k-points) and 21 s (48 k-points) on 16 vCPUs (AMD EPYC).", "Our DFT code, r²SCAN single point with band energies, 4 runs (72 atoms): from 20 s (12 k-points, bands at 29 k-points) to 31 s (12 k-points, bands at 40 k-points) on 16 vCPUs, summing to 1.8 min.", "Our DFT code, HSE06 single point with band energies (72 atoms, 12 k-points, bands at 2 k-points): 4.9 min on 32 vCPUs (Intel Xeon).", "Our DFT code, r²SCAN DFPT Γ-point phonons, permittivity and Born charges with their ground state (72 atoms, 24 k-points, further k-points of its own for the field's response): 14 min on 16 vCPUs (Intel Xeon).", "pydefect, finite-size charge corrections, 17 runs: 2 to 3 s each on 4 vCPUs, summing to 41 s.", "Its runs, timed or not, include those on the perfect crystal, and the semilocal search for the defect's structures."]}}